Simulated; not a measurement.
{"formula": "Li2CaGeO4", "space_group": "I-42m", "property": "elastic stiffness", "method": {"name": "r²SCAN, from the stresses under strains of about 1% with the atoms relaxed, at 0 K", "program": "dft", "known_error": "In our tests of r²SCAN on semiconductors and insulators without moments, the bulk modulus was typically 6% from the measured one (167 crystals), and the shear modulus 4%, mostly too high (57)."}, "notes": ["The constants are the independent ones, in Voigt's notation, with x along a and y in the plane of a and b.", "The first three moduli are a polycrystal's, as Hill's means of Reuss's and Voigt's bounds, and they give the sound speeds and the Debye temperature. The hydrostatic bulk modulus is a single crystal's, in the limit of zero pressure. The minimum conductivity is Cahill's estimate of what vibrations alone would carry in the same solid fully disordered, at high temperature, and isn't the crystal's.", "An elastically stable crystal can still have unstable vibrations.", "The remaining notes are on the crystal's structure and ground state.", "The gap in r²SCAN is typically 20 to 30% too narrow, by our tests."], "structure": {"cell": {"a": 5.124, "c": 6.583}, "sites": [["Li", "4d", 0, 0.5, 0.25], ["Ca", "2a", 0, 0, 0], ["Ge", "2b", 0, 0, 0.5], ["O", "8i", 0.2019, 0.2019, 0.3508]], "relaxed_in": "r²SCAN", "starting_structure": "a measured one from the Crystallography Open Database"}, "values": {"bulk_modulus_GPa": 93.3, "shear_modulus_GPa": 51.4, "young_modulus_GPa": 130, "poisson_ratio": 0.27, "elastically_stable": true, "elastic_constants_GPa": {"C11": 224, "C12": 51.5, "C13": 66.8, "C33": 92.1, "C44": 59.2, "C66": 41.8}, "density_g_per_cm3": 3.66, "hydrostatic_bulk_modulus_GPa": 85.4, "bulk_modulus_bounds_GPa": [85.4, 101], "shear_modulus_bounds_GPa": [47.1, 55.7], "universal_anisotropy_index": 1.1, "bulk_over_shear_modulus": 1.82, "young_moduli_along_x_y_z_GPa": [175, 175, 59.7], "linear_compressibilities_along_x_y_z_per_TPa": [1.54, 1.54, 8.63], "longitudinal_sound_speed_km_per_s": 6.65, "transverse_sound_speed_km_per_s": 3.75, "mean_sound_speed_km_per_s": 4.17, "debye_temperature_K": 561, "minimum_lattice_thermal_conductivity_W_per_m_K": 1.6}, "ground_state": {"method": "r²SCAN", "program": "dft", "energy_above_hull_meV_per_atom": 0, "magnetic_order": "none"}, "run_times": {"this_property": ["r²SCAN relaxation in a fixed cell for the elastic constants, 5 runs (8 atoms, 192 k-points): from 5 s (1 step) to 21 s (5 steps) on 4 vCPUs, summing to 64 s."]}}